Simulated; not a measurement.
{"formula": "Nd2AlO3N", "space_group": "I4mm", "property": "Raman spectrum", "method": {"name": "harmonic modes at Γ, from force constants, Born charges and Raman tensors by perturbation theory in r²SCAN, with Placzek's formula for a powder's areas at 532 nm and 300 K, off resonance", "program": "Our DFT code, with our own scripts for the modes, their symmetries and their areas", "known_error": "In our tests on 40 insulators, half of 110 measured Raman lines were met within 1.4%, and nine in ten within 7%; the line of largest area was the one that is measured strongest in 8 of 10 crystals (whose spectra we took from memory), and no efficiency was set against a measured one."}, "notes": ["Strongest means of largest area. Widths aren't calculated, and a narrow line may stand taller.", "Only a few kinds of bond are examined in naming a mode's motion, so it may also stretch others.", "Our tests of these vibrations against measurement had no crystal with a partly filled 4f shell in the core.", "Stability away from Γ wasn't calculated.", "The remaining notes are on the crystal's structure and ground state.", "Nd is calculated as trivalent, with its 4f electrons held in the core, so their moment and levels are left out. Its PAW file is pslibrary's, regenerated with an added f projector that was set by agreement with VASP.", "The gap in r²SCAN is typically 20 to 30% too narrow, by our tests."], "caution": "Some of these results are doubtful; see the notes after them.", "structure": {"cell": {"a": 3.711, "c": 12.541}, "sites": [["Nd", "2a", 0, 0, 0], ["Nd", "2a", 0, 0, 0.2881], ["Al", "2a", 0, 0, 0.6504], ["O", "2a", 0, 0, 0.4788], ["O", "4b", 0, 0.5, 0.1382], ["N", "2a", 0, 0, 0.811]], "relaxed_in": "r²SCAN", "starting_structure": "a measured one from the Crystallography Open Database"}, "values": {"lines_allowed_by_symmetry": 12, "strongest_line_cm-1": 251, "strongest_line_percent_of_area": 25, "strongest_line_efficiency_1e-9_per_cm_per_sr": 160, "total_efficiency_1e-9_per_cm_per_sr": 660, "lines": [{"frequency_cm-1": 110, "symmetry": "E", "area_percent_of_strongest": 36, "kinetic_energy_and_motion": "Nd 99%"}, {"frequency_cm-1": 191, "symmetry": "E", "area_percent_of_strongest": 46, "kinetic_energy_and_motion": "O 44%, N 22%, Nd 21%"}, {"frequency_cm-1": 217, "symmetry": "A1", "area_percent_of_strongest": 16, "kinetic_energy_and_motion": "Nd 91%"}, {"frequency_cm-1": 251, "symmetry": "A1", "area_percent_of_strongest": 100, "kinetic_energy_and_motion": "O 36%, Nd 30%, Al 29%"}, {"frequency_cm-1": 288, "symmetry": "A1", "area_percent_of_strongest": 19, "kinetic_energy_and_motion": "O 48%, Al 48%; stretches Al–O"}, {"frequency_cm-1": 304, "symmetry": "E", "area_percent_of_strongest": 14, "kinetic_energy_and_motion": "O 85%"}, {"frequency_cm-1": 320, "symmetry": "E", "area_percent_of_strongest": 99, "kinetic_energy_and_motion": "N 68%, O 31%"}, {"frequency_cm-1": 349, "symmetry": "B1", "area_percent_of_strongest": 4, "kinetic_energy_and_motion": "O 100%"}, {"frequency_cm-1": 454, "symmetry": "E", "area_percent_of_strongest": 4, "kinetic_energy_and_motion": "Al 52%, O 43%"}, {"frequency_cm-1": 533, "symmetry": "A1", "area_percent_of_strongest": 21, "kinetic_energy_and_motion": "O 67%, N 18%"}, {"frequency_cm-1": 632, "symmetry": "A1", "area_percent_of_strongest": 41, "kinetic_energy_and_motion": "N 70%, O 28%"}, {"frequency_cm-1": 711, "symmetry": "E", "area_percent_of_strongest": 1, "kinetic_energy_and_motion": "O 84%, Al 16%; stretches Al–O"}], "optical_modes_by_where_symmetry_allows_them": {"Raman": "B1", "Raman and infrared": "5A1 + 6E"}, "mean_electronic_permittivity": 5.43}, "ground_state": {"method": "r²SCAN", "program": "our DFT code", "energy_above_hull_meV_per_atom": 22, "magnetic_order_without_4f_moments": "none"}, "notes_on_the_results": {"notes": ["The line at 320 cm⁻¹ is 99% as strong as the strongest, so a small error could make them change places.", "In the vibration at 251 cm⁻¹, with the largest move of an atom taken as 0.1 Å, the first-order changes of length include 0.00 to +0.06 Å for Al–O (1.86 to 2.15 Å long, and changing most at 2.15), −0.04 Å for Al–N (2.02 Å long), −0.10 to +0.01 Å for Nd–N (2.37 to 2.64 Å long, and changing most at 2.37) and −0.08 to +0.10 Å for Nd–O (2.39 to 2.64 Å long, and changing most at 2.54).", "For the three strongest lines, the sites with at least 15% of the kinetic energy are: O2 (34%), Nd1 (29%) and Al (29%) in the A1 line at 251 cm⁻¹; N (68%) and O1 (19%) in the E line at 320 cm⁻¹; O1 (31%) and N (22%) in the E line at 191 cm⁻¹. An element's sites are numbered in the structure's order.", "With a least direct gap of only 1.43 eV in r²SCAN, the Raman strengths are rough, and in our test a gap of 1.2 eV gave ZnO the wrong strongest line. They grow fast as a gap narrows, so any error in the gap shows in them, and a laser of 2.33 eV that is near the real gap, or above it, gives other strengths, by resonance.", "Polar modes are given at their transverse frequencies, with only the Raman area that is scattered within about 15 cm⁻¹ of those. Their longitudinal and oblique waves scatter at other frequencies, up to 751 cm⁻¹, and are left out of the lines, the total and the shares."]}, "run_times": {"this_property": ["Our DFT code, r²SCAN DFPT Γ-point phonons, permittivity and Born charges with their ground state (7 atoms, 243 k-points, 400-point k-mesh for the field's response in a reduced basis, 1,176-point k-mesh for the sum of the electric susceptibility): 2.2 min on 16 vCPUs (AMD EPYC).", "Our DFT code, r²SCAN DFPT Raman tensors and χ⁽²⁾ with their ground state (7 atoms, 6×6×6 k-mesh, 1,400-point k-mesh for the field's response in a reduced basis): 16 min on 16 vCPUs (AMD EPYC).", "Together these used 4.9 vCPU-hours."]}}